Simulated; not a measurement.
{"formula": "CaFeO3", "space_group": "Imma", "property": "band gap", "method": {"name": "HSE06, without phonons or spin–orbit coupling", "program": "dft", "known_error": "In our tests HSE06 and r²SCAN disagreed on which magnets are half-metals, as on Co₂MnSi and Co₂FeSi, and we have no test of one spin's gap against measurement."}, "notes": ["HSE06 exaggerates a metal's splitting of the spins, and can make a half-metal of one that really has no such gap, or no moments.", "The calculation keeps the crystal's symmetry, so it could miss a gap that needs orbitals or charges to order, or atoms to pair.", "The remaining notes are on the crystal's structure and ground state.", "r²SCAN+U can choose the wrong magnetic order, or give one to a crystal that really has none."], "caution": "The crystal's structure or ground state is in some doubt; see the notes after the results.", "values": {"band_gap_eV": 0.0, "gap_of_one_spin_eV": 2.2, "sizes_of_the_largest_moments_within_atomic_spheres_μB": {"Fe": 3.51}}, "measured": ["Measured on CaFeO3 (Pnma): ordered moment 3.5 μB (for Fe, the larger of two Fe moments, in a spiral model, at 15 K, by neutron diffraction, on a powder)."], "structure": {"cell": {"a": 5.317, "b": 7.501, "c": 5.377}, "sites": [["Ca", "4e", 0, 0.25, 0.4916], ["Fe", "4a", 0, 0, 0], ["O", "4e", 0, 0.25, 0.9247], ["O", "8g", 0.25, 0.041, 0.25]], "relaxed_in": "r²SCAN+U (U = 2.5 eV on Fe)", "starting_structure": "a calculated one from the Alexandria database"}, "ground_state": {"method": "r²SCAN+U", "program": "dft", "energy_above_hull_meV_per_atom": 9, "band_gap_eV": 0.0, "magnetic_order": "ferromagnetic"}, "notes_on_the_results": {"notes": ["It is a half-metal in HSE06: the minority spin has a gap of 2.20 eV, with the Fermi level about 1.0 eV above the gap's lower edge.", "In r²SCAN+U it is a half-metal too.", "The remaining notes are on the crystal's structure and ground state.", "The crystal lies 9 meV per atom above another structure of this formula, one from the Materials Project in space group Pnma.", "The crystal comes out as a metal with its U, which suits insulators: a U favours moments, and an order of charges or orbitals that would open a gap can be missed."]}, "run_times": {"this_property": ["HSE06 single point with band energies, 2 runs (10 atoms, 5×5×5 k-mesh, bands at 15 k-points, spin-polarised): 30 to 31 s each on 16 vCPUs.", "PBEsol+U single point, 6 runs (10 atoms, 3×3×3 k-mesh, spin-polarised): 6 to 7 s each on 4 vCPUs (Intel Xeon), summing to 37 s.", "PBEsol+U search for the lowest filling of the orbitals (10 atoms, 3×3×3 k-mesh, spin-polarised, light settings): 4 s on 4 vCPUs (Intel Xeon).", "Together these used 19 vCPU-minutes."]}}